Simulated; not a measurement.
{"formula": "C5H4N2O5Pb", "space_group": "P2_1/c", "property": "effective masses", "method": {"name": "r²SCAN+rVV10 without spin–orbit coupling or phonons, as the bare bands' conductivity masses, averaged over each edge's carriers at 300 K", "program": "The DFT code and BoltzTraP2 26.3.1", "known_error": "We have no test on bands as narrow as its holes', whose masses depend strongly on the functional, and whose real carriers often hop as small polarons, while in our tests the electrons' masses of 12 semiconductors were 8% off HSE06's."}, "notes": ["A carrier's mass is the harmonic mean over directions.", "The distance to the next band is the least at one k-point, among the states within 0.1 eV of the edge.", "Spin–orbit coupling on its heavy atoms can change the masses markedly.", "Coordinates of k are in the reciprocal axes of the conventional cell.", "The remaining notes are on the crystal's structure and ground state.", "Another structure of this formula may hold other molecules, as an isomer does, and then isn't a form of the same compound.", "The gap in r²SCAN+rVV10 is typically 20 to 30% too narrow, by our tests."], "structure": {"cell": {"a": 6.99, "b": 16.444, "c": 6.324, "beta": 111.05}, "sites": [["Pb", "4e", 0.2238, 0.0694, 0.4686], ["C", "4e", 0.0791, 0.7486, 0.7792], ["C", "4e", 0.2373, 0.6126, 0.8464], ["C", "4e", 0.2535, 0.6299, 0.3346], ["C", "4e", 0.2556, 0.7013, 0.8458], ["C", "4e", 0.449, 0.7424, 0.9114], ["O", "4e", 0.0601, 0.5808, 0.7923], ["O", "4e", 0.2447, 0.0717, 0.0917], ["O", "4e", 0.2595, 0.5542, 0.3297], ["O", "4e", 0.3754, 0.2127, 0.526], ["O", "4e", 0.3946, 0.5674, 0.9037], ["N", "4e", 0.0723, 0.6707, 0.2719], ["N", "4e", 0.4324, 0.6738, 0.4019], ["H", "4e", 0.0693, 0.2188, 0.7739], ["H", "4e", 0.1151, 0.0824, 0.9623], ["H", "4e", 0.2867, 0.019, 0.0495], ["H", "4e", 0.4357, 0.1409, 0.072]], "relaxed_in": "r²SCAN+rVV10", "starting_structure": "a measured one from the Crystallography Open Database"}, "values": {"electron_mass_mₑ": 2.3, "electron_masses_by_direction_mₑ": {"at 9° from c": 1.6, "along b": 2.0, "at 9° from the normal to the bc plane": 5.2}, "electron_mass_within_layers_mₑ": 2.8, "electron_density_of_states_mass_mₑ": 2.4, "effective_density_of_conduction_states_at_300_K_per_cm3": 9.4e+19, "conduction_bottom_at": "zone-boundary point k = (0.5, 0, 0)", "distance_to_the_next_conduction_band_eV": 0.0, "hole_mass_mₑ": 4.9, "hole_masses_by_direction_mₑ": {"along b": 3.2, "at 5° from c": 5.6, "at 5° from the normal to the bc plane": 8.0}, "hole_mass_within_layers_mₑ": 4.6, "hole_density_of_states_mass_mₑ": 6.2, "effective_density_of_valence_states_at_300_K_per_cm3": 3.8e+20, "valence_top_at": "near k = (0.52, 0, −0.16)", "distance_to_the_next_valence_band_eV": 0.0}, "ground_state": {"method": "r²SCAN+rVV10", "program": "dft", "energy_above_hull_meV_per_atom": 95, "magnetic_order": "none"}, "notes_on_the_results": {"notes": ["The valence band comes within 0.02 eV of its top at the zone-boundary point k = (0.5, 0, 0) too.", "The remaining notes are on the crystal's structure and ground state.", "Another structure of this formula, a measured one (COD 2015677) in space group P2_1/c too but with its atoms arranged differently, lies 26 meV per atom above the crystal."]}, "run_times": {"this_property": ["r²SCAN+rVV10 single point with band energies, 7 runs (68 atoms, 16 k-points): from 10 s (bands at 2 k-points) to 2.0 min (bands at 257 k-points) on 16 vCPUs (AMD EPYC), summing to 7.9 min.", "BoltzTraP2, band interpolation and Boltzmann transport (68 atoms, 8 bands, 558 irreducible k-points): 11 s on 4 vCPUs (Intel Xeon).", "Together these used 2.1 vCPU-hours."]}}